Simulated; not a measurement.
{"formula": "TiNbFe4", "space_group": "P-3m1", "property": "magnetic moments under pressure", "method": {"name": "r²SCAN, from cells of slightly less and more volume with the shape and atoms relaxed, at 0 K", "program": "dft", "known_error": "In our tests of r²SCAN on three strongly magnetic metals, the net moment's fall with pressure was within 12% of the measured one in two of them, but three times too small in YFe₂, and in 29 crystals whose d ln m/d ln V was 1 or more, another meta-GGA found no magnetic order in half, and typically differed by a factor of two in the rest."}, "notes": ["The remaining notes are on the crystal's structure and ground state.", "r²SCAN puts the magnetic metals Cr, Fe and Co too low in energy beside many of their compounds, so one that has been made can seem unstable, most of all where that element is among its competing phases.", "A non-collinear magnetic order, of which none was calculated, may be lower.", "r²SCAN can give a metal moments that are too large, or that the real one lacks, and can choose the wrong order."], "structure": {"cell": {"a": 4.86, "c": 7.936}, "sites": [["Ti", "2d", "1/3", "2/3", 0.0579], ["Nb", "2d", "1/3", "2/3", 0.4394], ["Fe", "1a", 0, 0, 0], ["Fe", "1b", 0, 0, 0.5], ["Fe", "6i", 0.1686, 0.8314, 0.7523]], "relaxed_in": "r²SCAN", "starting_structure": "a calculated one from the Materials Project"}, "values": {"log_moment_slope_with_log_volume": 1.27, "hydrostatic_bulk_modulus_GPa": 153}, "ground_state": {"method": "r²SCAN", "program": "dft", "energy_above_hull_meV_per_atom": 9, "magnetic_order": "ferrimagnetic"}, "notes_on_the_results": {"notes": ["With 2% less and more volume (steps of 0.02 in ln V), and the shape and atoms relaxed, in the same magnetic order, the pressure changes by +3.19 and −2.93 GPa, which is a bulk modulus of 153 GPa. Each 1% of volume changes a by 0.33% and c by 0.35%.", "The integral of the spin density's size, which is 2.10 μB per atom, changes by −2.58% when squeezed and by +2.49% when stretched, so d ln m/d ln V is 1.27. The net moment changes by −0.154 and +0.151 μB per formula unit."]}, "run_times": {"this_property": ["r²SCAN relaxation in a fixed cell, 5 runs (12 atoms, 700 k-points, spin-polarised): from 28 s (1 step) to 74 s (4 steps) on 16 vCPUs (Intel Xeon), summing to 3.7 min."]}}